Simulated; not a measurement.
{"formula": "PbIn2Br6", "space_group": "R3", "property": "Bader charges", "method": {"name": "r²SCAN+rVV10, with Bader's analysis of the density", "program": "our DFT code", "known_error": "In our tests on over 100 crystals, our DFT code's and VASP's mean charges of an element differed by 0.01 e in the median, and by about 0.3 e at most, in perchlorates, where our DFT code's match a calculation with all the electrons."}, "notes": ["Sites are numbered by element in the order of the structure's list, and are given only where an element's atoms differ by 0.05 e or more.", "A Bader charge is not an oxidation state: in a salt it's usually smaller, and in an alloy it also counts how the atoms share the space.", "Our own script averages the atoms' charges, and gives any maximum of the density on a bond between two like atoms of a non-metal or metalloid to those atoms.", "The values leave out spin–orbit coupling.", "The remaining notes are on the crystal's structure and ground state.", "Without spin–orbit coupling, the gap in r²SCAN+rVV10 of a halide of Tl or Pb is typically about 10% too narrow."], "values": {"mean_charges_e": {"Pb": 1.23, "In": 1.14, "Br": -0.58}, "charges_of_unlike_sites_e": {"In1": 1.52, "In2": 0.76}, "mean_basin_volumes_Å3": {"Pb": 28.0, "In": 23.2, "Br": 35.9}}, "structure": {"cell": {"a": 7.402, "c": 18.314}, "sites": [["Pb", "3a", 0, 0, 0], ["In", "3a", 0, 0, 0.2066], ["In", "3a", 0, 0, 0.4799], ["Br", "9b", 0.0016, 0.5893, 0.9517], ["Br", "9b", 0.1057, 0.3431, 0.7809]], "relaxed_in": "r²SCAN+rVV10", "starting_structure": "a calculated one from the Alexandria database"}, "ground_state": {"method": "r²SCAN+rVV10", "program": "our DFT code", "energy_above_hull_meV_per_atom": 30, "magnetic_order": "none"}, "run_times": {"this_property": ["Our DFT code, r²SCAN+rVV10 single point with Bader charges (9 atoms, 5×5×5 k-mesh): 35 s on 4 vCPUs (Intel Xeon)."]}}